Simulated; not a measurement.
{"formula": "TiV2N", "space_group": "P4/nmm", "property": "Bader charges", "method": {"name": "r²SCAN, with Bader's analysis of the density", "program": "our DFT code", "known_error": "In our tests on over 100 crystals, our DFT code's and VASP's mean charges of an element differed by 0.01 e in the median, and by about 0.3 e at most, in perchlorates, where our DFT code's match a calculation with all the electrons."}, "notes": ["Sites are numbered by element in the order of the structure's list, and are given only where an element's atoms differ by 0.05 e or more.", "A Bader charge is not an oxidation state: in a salt it's usually smaller, and in an alloy it also counts how the atoms share the space.", "Our own script averages the atoms' charges, and gives any maximum of the density on a bond between two like atoms of a non-metal or metalloid to those atoms.", "Electrons between the atoms, as in an electride, count as an atom's unless the density has a maximum there.", "The remaining notes are on the crystal's structure and ground state.", "r²SCAN can give a metal moments that are too large, or that the real one lacks, and can choose the wrong order."], "caution": "The crystal's structure or ground state is in some doubt; see the notes after the results.", "structure": {"origin_choice": 2, "cell": {"a": 3.015, "c": 10.33}, "sites": [["Ti", "2c", 0.25, 0.25, 0.0977], ["V", "2c", 0.25, 0.25, 0.4285], ["V", "2c", 0.25, 0.25, 0.708], ["N", "2c", 0.25, 0.25, 0.8987]], "relaxed_in": "r²SCAN", "starting_structure": "a calculated one from the Alexandria database"}, "values": {"mean_charges_e": {"Ti": 1.65, "V": 0.1, "N": -1.85}, "charges_of_unlike_sites_e": {"V1": 0.06, "V2": 0.13}, "mean_basin_volumes_Å3": {"Ti": 8.7, "V": 13.6, "N": 11.1}}, "ground_state": {"method": "r²SCAN", "program": "our DFT code", "energy_above_hull_meV_per_atom": 5, "magnetic_order": "antiferromagnetic"}, "notes_on_the_results": {"notes": ["The remaining notes are on the crystal's structure and ground state.", "In its magnetic order, a distortion strains the crystal by up to 0.3%, which is averaged out in the structure that is given."]}, "run_times": {"this_property": ["Our DFT code, r²SCAN single point with Bader charges (16 atoms, 486 k-points, spin-polarised): 52 s on 16 vCPUs (AMD EPYC)."]}}